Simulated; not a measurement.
{"series": "Competing phases: rutile TiO₂ with n times 1 Gd for Ti and 1 F for O, in the lowest arrangement found, stress-free", "what_changes": "the share", "about": "These values are gathered from the members' own records, and the series may have further members that aren't given here. A pair of members is compared in the methods that have both. The methods disagree on it if two put it in opposite orders, each by more than any stated margin, and it's otherwise too close to tell if one is within that margin. Signs are counted likewise. A percentage is null where the mean size is within the margin. Agreement between methods doesn't show that they're right.", "quantities": [{"quantity": "the anatase phase's energy over the rutile one's, in meV per formula unit", "methods_and_checks": [{"for": ["n = 0"], "about": "DFT in VASP at 0 K, in small ordered cells, from structures that the learned potential PET-MAD proposed. Each functional has its own relaxations, but for HSE06, which is on the r²SCAN+rVV10 structures. Of the checks against measurements that bear on such cells, r²SCAN+rVV10 passed none and missed 1, as the members' records say. Every method here puts undoped anatase, brookite and α-PbO₂-type TiO₂ below rutile, though all three are measured to lie above it."}, {"for": ["n = 1 in 16 formula units, Ti₁₅GdO₃₁F", "n = 1 in 8 formula units, Ti₇GdO₁₅F"], "about": "DFT in VASP at 0 K, in small ordered cells, from structures that the learned potential PET-MAD proposed. Each functional has its own relaxations, but for HSE06, which is on the r²SCAN+rVV10 structures. Of the checks against measurements that bear on such cells, r²SCAN+rVV10 passed none and missed 1, as the members' records say. A doped cell is one arrangement in one shape of cell, either of which can decide the sign of a change. Every method here puts undoped anatase, brookite and α-PbO₂-type TiO₂ below rutile, though all three are measured to lie above it."}], "members": [{"member": "n = 0", "r²SCAN+rVV10": -4.3, "PBEsol": -62.8, "LDA": -34.6, "HSE06": -91.3}, {"member": "n = 1 in 16 formula units, Ti₁₅GdO₃₁F", "r²SCAN+rVV10": -8.3, "PBEsol": -67.0, "LDA": -37.3, "HSE06": -103.0}, {"member": "n = 1 in 8 formula units, Ti₇GdO₁₅F", "note": "The rutile cell ends in another form in the LDA than in r²SCAN+rVV10 and PBEsol, so their values are for different structures, in which some distances differ by about 1.8 Å or more, even at one volume. The rutile cell is partly rebuilt, since in PBEsol its framework has 1 bond that the ideal phase lacks. ", "r²SCAN+rVV10": -41.3, "PBEsol": -86.4, "LDA": -69.5, "HSE06": -117.3}], "agreement": {"margin": 1.5, "all methods": {"on_each_member's_sign": {"agree": 3, "disagree": 0}, "on_each_pair's_order": {"agree": 3, "disagree": 0}}, "PBEsol against r²SCAN+rVV10": {"on_each_member's_sign": {"agree": 3, "disagree": 0}, "on_each_pair's_order": {"agree": 3, "disagree": 0}, "mean_difference": -54.1, "mean_absolute_difference_as_percent_of_the_mean_size": 301.1, "mean_absolute_difference_in_changes_between_members_as_percent_of_their_mean_size": 36.8}, "LDA against r²SCAN+rVV10": {"on_each_member's_sign": {"agree": 3, "disagree": 0}, "on_each_pair's_order": {"agree": 3, "disagree": 0}, "mean_difference": -29.2, "mean_absolute_difference_as_percent_of_the_mean_size": 162.3, "mean_absolute_difference_in_changes_between_members_as_percent_of_their_mean_size": 5.7}, "HSE06 against r²SCAN+rVV10": {"on_each_member's_sign": {"agree": 3, "disagree": 0}, "on_each_pair's_order": {"agree": 3, "disagree": 0}, "mean_difference": -85.9, "mean_absolute_difference_as_percent_of_the_mean_size": 478.1, "mean_absolute_difference_in_changes_between_members_as_percent_of_their_mean_size": 50.5}}}, {"quantity": "the α-PbO₂-type phase's energy over the rutile one's, in meV per formula unit", "methods_and_checks": [{"for": ["n = 0"], "about": "DFT in VASP at 0 K, in small ordered cells, from structures that the learned potential PET-MAD proposed. Each functional has its own relaxations, but for HSE06, which is on the r²SCAN+rVV10 structures. Of the checks against measurements that bear on such cells, r²SCAN+rVV10 passed none and missed 1, as the members' records say. Every method here puts undoped anatase, brookite and α-PbO₂-type TiO₂ below rutile, though all three are measured to lie above it."}, {"for": ["n = 1 in 16 formula units, Ti₁₅GdO₃₁F", "n = 1 in 8 formula units, Ti₇GdO₁₅F"], "about": "DFT in VASP at 0 K, in small ordered cells, from structures that the learned potential PET-MAD proposed. Each functional has its own relaxations, but for HSE06, which is on the r²SCAN+rVV10 structures. Of the checks against measurements that bear on such cells, r²SCAN+rVV10 passed none and missed 1, as the members' records say. A doped cell is one arrangement in one shape of cell, either of which can decide the sign of a change. Every method here puts undoped anatase, brookite and α-PbO₂-type TiO₂ below rutile, though all three are measured to lie above it."}], "members": [{"member": "n = 0", "r²SCAN+rVV10": -26.6, "PBEsol": -22.4, "LDA": -28.5, "HSE06": -6.2}, {"member": "n = 1 in 16 formula units, Ti₁₅GdO₃₁F", "note": "The α-PbO₂-type cell is partly rebuilt, since its framework has 2 bonds that the ideal phase lacks. ", "r²SCAN+rVV10": -46.0, "PBEsol": -36.4, "LDA": -47.0, "HSE06": -23.7}, {"member": "n = 1 in 8 formula units, Ti₇GdO₁₅F", "note": "The rutile cell ends in another form in the LDA than in r²SCAN+rVV10 and PBEsol, so their values are for different structures, in which some distances differ by about 1.8 Å or more, even at one volume. The rutile cell is partly rebuilt, since in PBEsol its framework has 1 bond that the ideal phase lacks. The α-PbO₂-type cell is partly rebuilt, since its framework has 1 bond that the ideal phase lacks. ", "r²SCAN+rVV10": -58.0, "PBEsol": -35.6, "LDA": -58.4, "HSE06": -16.6}], "agreement": {"margin": 1.5, "all methods": {"on_each_member's_sign": {"agree": 3, "disagree": 0}, "on_each_pair's_order": {"agree": 2, "disagree": 1}}, "PBEsol against r²SCAN+rVV10": {"on_each_member's_sign": {"agree": 3, "disagree": 0}, "on_each_pair's_order": {"agree": 2, "disagree": 0, "too_close_to_tell": 1}, "mean_difference": 12.1, "mean_absolute_difference_as_percent_of_the_mean_size": 27.7, "mean_absolute_difference_in_changes_between_members_as_percent_of_their_mean_size": 58.0}, "LDA against r²SCAN+rVV10": {"on_each_member's_sign": {"agree": 3, "disagree": 0}, "on_each_pair's_order": {"agree": 3, "disagree": 0}, "mean_difference": -1.1, "mean_absolute_difference_as_percent_of_the_mean_size": 2.5, "mean_absolute_difference_in_changes_between_members_as_percent_of_their_mean_size": 4.8}, "HSE06 against r²SCAN+rVV10": {"on_each_member's_sign": {"agree": 3, "disagree": 0}, "on_each_pair's_order": {"agree": 2, "disagree": 1}, "mean_difference": 28.0, "mean_absolute_difference_as_percent_of_the_mean_size": 64.4, "mean_absolute_difference_in_changes_between_members_as_percent_of_their_mean_size": 66.9}}}]}